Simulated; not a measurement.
{"formula": "Sr2CrN3", "space_group": "P-1", "property": "electronic permittivity and Born charges", "method": {"name": "HSE06 perturbation theory, with the ions held, on the structure from r²SCAN", "program": "dft", "known_error": "In our tests of HSE06 on 19 crystals without moments, the electronic permittivity was typically 2% from the measured one, and at worst 35% too low."}, "notes": ["The indices and the reflectance, at normal incidence, hold well below the gap and above the vibrations, and the polarisability is by Clausius and Mossotti's relation. A single permittivity is a mean over directions, and the single index and the reflectance follow from the mean electronic permittivity. The principal indices are listed lowest first, and the birefringence is their spread.", "Tensors have x along a and y in the plane of a and b, and a Born tensor is that of the atom at its site's listed position, with a row for each direction of the field. An element's sites are numbered in the structure's order.", "The structure's stability wasn't tested in HSE06."], "caution": "Some of these results are doubtful; see the notes after them.", "structure": {"cell": {"a": 5.716, "b": 5.952, "c": 6.644, "alpha": 72.94, "beta": 67.99, "gamma": 64.38}, "sites": [["Sr", "2i", 0.0839, 0.1851, 0.1699], ["Sr", "2i", 0.3416, 0.557, 0.3032], ["Cr", "2i", 0.3617, 0.0575, 0.6819], ["N", "2i", 0.1327, 0.3542, 0.7372], ["N", "2i", 0.3089, 0.9163, 0.4923], ["N", "2i", 0.4003, 0.8377, 0.909]], "relaxed_in": "r²SCAN", "starting_structure": "a measured one from the Crystallography Open Database"}, "values": {"electronic_permittivity": 5.62, "refractive_index": 2.37, "principal_refractive_indices": [2.157, 2.369, 2.568], "birefringence": 0.412, "reflectance_below_the_gap": 0.165, "electronic_polarisability_Å3_per_formula_unit": 13.5, "electronic_permittivity_tensor": [[4.69, -0.17, -0.17], [-0.17, 5.74, 0.34], [-0.17, 0.34, 6.44]], "born_charges_e": [{"site": "Sr1", "mean": 2.61, "tensor": [[2.75, -0.18, -0.18], [-0.02, 2.24, 0.48], [-0.03, 0.39, 2.83]]}, {"site": "Sr2", "mean": 2.64, "tensor": [[2.51, 0.21, 0.18], [0.01, 3.02, -0.54], [0.03, -0.43, 2.41]]}, {"site": "Cr", "mean": 1.8, "tensor": [[0.27, -0.45, 0.05], [-0.52, 3.16, -0.54], [0.22, -0.61, 1.97]]}, {"site": "N1", "mean": -2.76, "tensor": [[-1.73, 0.79, 0.16], [0.76, -4.66, -0.53], [0.29, -1.15, -1.9]]}, {"site": "N2", "mean": -1.64, "tensor": [[-2.4, -0.45, -0.13], [-0.47, -1.47, 0.16], [-0.08, 0.12, -1.04]]}, {"site": "N3", "mean": -2.65, "tensor": [[-1.4, 0.07, -0.08], [0.24, -2.29, 0.97], [-0.43, 1.69, -4.26]]}]}, "ground_state": {"method": "r²SCAN", "program": "dft", "energy_above_hull_meV_per_atom": 0, "magnetic_order": "none"}, "notes_on_the_results": {"notes": ["Where the gap without exact exchange is narrow or closed, as it is here, HSE06's electronic permittivity can be far off.", "The remaining notes are on the crystal's structure and ground state.", "At its size, the gap in r²SCAN is typically 20 to 40% too narrow, by our tests, and can be under half the real one."]}, "run_times": {"this_property": ["HSE06 single point (12 atoms, 48 k-points): 20 s on 16 vCPUs (AMD EPYC).", "HSE06 DFPT permittivity and Born charges with their ground state (12 atoms, 48 k-points): 15 min on 16 vCPUs (AMD EPYC).", "Together these used 4.2 vCPU-hours."]}}